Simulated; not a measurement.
{"formula": "Ti3Ir3Al2", "space_group": "R3m", "property": "magnetic ground state among collinear orders", "method": {"name": "r²SCAN", "program": "dft", "known_error": "On insulators without a U in our tests, it told rightly whether a magnet has a net moment or is an antiferromagnet in 124 of 135, missed measured ordered moments by 0.4 μB on average, and gave an order to 9 of 22 that really have none. Its competing phases and elements may have used one too. Put on one zero, their energies agreed within 0.13 meV per atom in nine of ten, but about one magnetic run in fifty ended in another state."}, "notes": ["The moments are spins alone, and a site's is that within a sphere whose radius is about 0.4 of its atom's shortest bond.", "A label such as Ti1 counts that element's sites, in the structure's order.", "The values with spin–orbit coupling rest on a further run, with no atom moved and the spins started along c. All the others leave it out."], "caution": "Some of these results are doubtful; see the notes after them.", "values": {"magnetic_order": "antiferromagnetic", "kind_of_order_is_decided_in_this_method": true, "net_moment_μB_per_formula_unit": 0.0, "site_moments_μB": {"Ti1": [0.19, -0.19], "Ti2": [1.42, -1.42], "Ti3": [0.52, -0.52]}, "with_spin_orbit": {"sizes_of_spin_moments_μB": {"Ti": {"from": 0.19, "to": 1.41}}}, "without_it_on_the_same_k_points": {"sizes_of_spin_moments_μB": {"Ti": {"from": 0.19, "to": 1.42}}}, "list_of_orders": [{"order": "the ground state's order (spins opposed in none of the Ti2–Ti3 pairs at 2.67 Å and 1/3 at 6.70 Å)", "energy_meV_per_magnetic_atom": -7.7}, {"order": "parallel spins", "energy_meV_per_magnetic_atom": 0}, {"order": "spins opposed in 1/3 of the Ti2–Ti3 pairs at 2.67 Å and 39% at 6.70 Å", "energy_meV_per_magnetic_atom": 34}, {"order": "spins opposed in 1/3 of the Ti2–Ti3 pairs at 2.67 Å and 4/9 at 6.70 Å", "energy_meV_per_magnetic_atom": 35}]}, "structure": {"cell": {"a": 4.342, "c": 21.417}, "sites": [["Ti", "3a", 0, 0, 0], ["Ti", "3a", 0, 0, 0.1258], ["Ti", "3a", 0, 0, 0.5021], ["Ir", "3a", 0, 0, 0.3756], ["Ir", "3a", 0, 0, 0.6262], ["Ir", "3a", 0, 0, 0.8762], ["Al", "3a", 0, 0, 0.2532], ["Al", "3a", 0, 0, 0.7477]], "relaxed_in": "r²SCAN", "starting_structure": "a calculated one from the Alexandria database"}, "ground_state": {"method": "r²SCAN", "program": "dft", "energy_above_hull_meV_per_atom": 19}, "notes_on_the_results": {"notes": ["By their coarse meshes of k-points, the list's energies can be several meV off.", "Spins are parallel out to 7.52 Å, and opposed in all of the Ti2–Ti2 pairs at 7.57 Å and in none at 8.68 Å. That leaves out the Ti atoms with smaller moments. The spins form alternating (001) layers, 7.1 Å apart.", "This is the lowest state found from nine collinear starts. The list's distances and energies, per magnetic atom, are from rougher runs with fewer k-points, on the structure relaxed from parallel spins. With the full k-points, and relaxed only where that promised a gain, this state lies 7.8 meV per magnetic atom below parallel spins. Relaxing this order promised next to no gain, so its structure is the one to which the parallel start relaxed. The list leaves out further states, from +35 up. The atoms that count as magnetic here are 1/3 of the Ti.", "Calculated moments can open a gap as narrow as this crystal's in one that is really a metal, as r²SCAN's do in TaSe₂, though a real gap may also be wider."]}}